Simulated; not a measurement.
{"formula": "Sr3Ir4Sn13", "space_group": "Pm-3n", "property": "pair of antisites", "of": {"defect": "two of Ir, Sn and Sr on each other's sites", "charge": 0}, "method": {"name": "r²SCAN supercell, relaxed in a fixed cell", "program": "dft", "known_error": "It wasn't checked against measurement; in our tests larger cells changed it by up to 0.52 eV, and may change it by more where the two atoms aren't neighbours or leave their sites."}, "notes": ["An element's sites are numbered in the order in which the structure lists them.", "The values leave out spin–orbit coupling."], "values": {"energy_to_exchange_two_nearby_atoms_eV": null}, "structure": {"cell": {"a": 9.872}, "sites": [["Sr", "6c", 0.25, 0, 0.5], ["Ir", "8e", 0.25, 0.25, 0.25], ["Sn", "2a", 0, 0, 0], ["Sn", "24k", 0, 0.1524, 0.2989]], "relaxed_in": "r²SCAN", "starting_structure": "a calculated one from the Materials Project"}, "ground_state": {"method": "r²SCAN", "program": "dft", "energy_above_hull_meV_per_atom": 0, "magnetic_order": "none"}, "notes_on_the_results": {"notes": ["Its energy isn't settled. A pair that lies 3.06 eV above the cheapest fails a check. The crystal itself has a lower form, into which the defect lets it relax. With both atoms back on their own sites, the supercell of 80 atoms relaxes to 3 meV per atom under the crystal, or 0.23 eV in all. There Sn has moved furthest, by 0.24 Å, and to within 0.1 Å the space group is I-42m. In a metal, so small a gain may come from the sampling of k-points. In a supercell of 80 atoms that repeats every 14.0 Å, the calculation gave 1.26 eV for the exchange of Sn1–Sr (5.52 Å). The swap is set against the supercell relaxed without it, which lies 0.08 eV under the undistorted crystal. A lone swap's energy in this crystal may be very different, so nothing here counts as a value. A learned potential (PET-OMat) gave DFT its first guess. Ir–Sr (3.49 Å) doesn't count, since on relaxing one of the two atoms goes back to its own site."]}, "run_times": {"this_property": ["The learned potential PET-OMat, relaxations of a supercell with an antisite pair, 2 runs (80 atoms): 1.7 min (6 defect positions) and 2.6 min (1 defect position) on 16 vCPUs (AMD EPYC).", "r²SCAN relaxation in a fixed cell, 5 runs (80 atoms, 2×2×2 k-mesh): from 1.7 min (8 steps) to 3.6 min (20 steps) on 16 vCPUs (Intel Xeon), summing to 14 min.", "r²SCAN single point, 11 runs: from 52 s (40 atoms, 250 k-points) to 16 min (80 atoms, 5×5×5 k-mesh) on 16 vCPUs (Intel Xeon), summing to 74 min.", "r²SCAN single point (40 atoms, 16 k-points): 33 s on 4 vCPUs (Intel Xeon).", "Together these used 25 vCPU-hours.", "Its runs, timed or not, include those on the perfect crystal."]}}